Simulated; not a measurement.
{"formula": "MgNb4VO12", "space_group": "P1", "property": "band gap", "method": {"name": "HSE06, without phonons or spin–orbit coupling", "program": "dft", "known_error": "In our tests on seven magnetic oxides of Ti or V, HSE06's gap was 0.9 to 2.2 eV wider than the measured one."}, "notes": ["HSE06 can hold up moments and open a false gap in a compound that is really a metal, as many with one d electron or a mixed valence are.", "The remaining notes are on the crystal's structure and ground state.", "r²SCAN+U can choose the wrong magnetic order, or give one to a crystal that really has none."], "caution": "The crystal's structure or ground state is in some doubt; see the notes after the results.", "values": {"band_gap_eV": 1.36, "gap_type": null, "least_direct_gap_eV": null, "sizes_of_the_largest_moments_within_atomic_spheres_μB": {"V": 2.0}}, "structure": {"cell": {"a": 5.194, "b": 5.596, "c": 7.556, "alpha": 94.47, "beta": 90.79, "gamma": 89.82}, "sites": [["Mg", "1a", -0.005, -0.011, 0.0053], ["Nb", "1a", 0.0103, 0.5764, 0.2075], ["Nb", "1a", -0.0251, 0.579, 0.7003], ["Nb", "1a", 0.4682, 0.1145, 0.7328], ["Nb", "1a", 0.5111, 0.1215, 0.2251], ["V", "1a", 0.4977, 0.7289, 0.4117], ["O", "1a", 0.1362, 0.5939, 0.4658], ["O", "1a", 0.1709, 0.2676, 0.1471], ["O", "1a", 0.1925, 0.9117, 0.7869], ["O", "1a", 0.2881, 0.8021, 0.1793], ["O", "1a", 0.3004, 0.3995, 0.7739], ["O", "1a", 0.4033, 0.0866, 0.4721], ["O", "1a", 0.6336, 0.1037, 0.9782], ["O", "1a", 0.6764, 0.4243, 0.2892], ["O", "1a", 0.6931, 0.786, 0.6509], ["O", "1a", 0.7896, 0.8929, 0.2644], ["O", "1a", 0.8012, 0.2966, 0.6753], ["O", "1a", 0.9099, 0.6243, 0.9702]], "relaxed_in": "r²SCAN+U (U = 1 eV on V)", "starting_structure": "a calculated one from the Materials Project"}, "ground_state": {"method": "r²SCAN+U", "program": "dft", "energy_above_hull_meV_per_atom": 98, "band_gap_eV": 0.78, "magnetic_order": "antiferromagnetic"}, "notes_on_the_results": {"notes": ["Whether the gap is direct is left open, since the calculated cell, of 36 atoms, is nearly 4 copies of a smaller one, whose bands it folds together.", "The remaining notes are on the crystal's structure and ground state.", "Another structure of this formula, one from the Materials Project in space group P1 too but with its atoms arranged differently, lies 33 meV per atom below the crystal."]}, "run_times": {"this_property": ["HSE06 single point with band energies (36 atoms, 16 k-points, bands at 2 k-points, spin-polarised): 2.5 min on 16 vCPUs (Intel Xeon)."]}}